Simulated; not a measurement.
{"fragment": "SiH2Cl2", "formula": "SiH2Cl2", "covered_by": "CH2CHCH2*, 4 in the cell, or 2.5 a nm²", "face": "IrSi(011)", "about": "Part of a network of reactions for the thermal atomic layer deposition of IrSi on itself. The slab was cut from the crystal at rev-vdW-DF2's lattice (a = 5.556, b = 3.295, c = 6.265 Å), and is 7.4 Å thick, with its lowest 50% of atoms held and Si outermost. In rev-vdW-DF2 it had the lowest surface energy, by only 1 to 3%, of 38 endings of 9 low-index faces that aren't polar, each in its smallest cell, at chemical potentials midway between those of the film's equilibria with its two neighbouring solids. In rev-vdW-DF2's tests of this slab with Cl, CO and an adatom, a finer k-mesh than the energies' moved an energy of adsorption by up to 0.03 eV (1.6%), and more held layers by 0.07 eV (4.1%), where the percentages are of those energies' mean size.", "method": "Plane-wave PAW DFT in our DFT code. rev-vdW-DF2 made the structures and vibrations, from starts that learned potentials proposed, and r²SCAN+rVV10, optB88-vdW and RPBE are single points on those structures. optB88-vdW is close kin to rev-vdW-DF2, so their agreement shows little. RPBE has no dispersion, so it binds large fragments too weakly, to the slab and to each other. A star marks what is adsorbed. Energies are electronic, with no zero-point energy unless they say so. PET-MAD ran with D3 dispersion. The slab is Ir48Si48, with its lowest 48 atoms held, in a cell of 1.57 nm² by 25 Å, with a dipole correction. Its k-mesh is 2×2 shifted for structures and 2×2 shifted for energies, which are extrapolated from a Gaussian smearing of 0.2 eV. Each energy had a search for lower electronic states. rev-vdW-DF2's also tested for a magnet, and the other methods have spin only where it found one. In a bond or a structure the slab's atoms are marked (s) and the layer's (l), and z is from the slab's highest atom under the layer alone. Atoms count as bonded within 1.22 times the sum of their covalent radii plus 0.1 Å, and hollows of different stacking aren't told apart. Wavenumbers are with the slab held still, so by the reduced mass the stretch of a bond to one of its atoms is too low, by up to about half where that atom is much the lighter. The layer is held still too, so the stretch of a heavy atom's bond to one of its light atoms can be several times too low. The layer's copies are spectators, and whatever the equation names is added to them. Every structure has that same count, which stay whole on the slab but are arranged anew, and its energy is taken against the layer alone, as its own search arranged it, which needn't be the lowest way. What is added can squeeze the spectators into the rest of a small cell, which can cost more than on a wide face at this coverage. Only a metal atom that is added, bare or in a complex, may bond to spectators, and not if one of its ligands is their like. Any other bond to one counts as another species, and so as another step. Whether such a layer would form, or last at a process's temperature, isn't tested here.", "the_layer_alone_in_rev-vdW-DF2": {"copies_by_their_bonds": {"C to 1 Ir; C to 1 Si (×2)": 4}}, "known_errors": ["Against 9 binding energies of H, O and small molecules on Ru, Rh and Ir, derived from measurements, the mean absolute error was 0.33 eV (29% of the mean size) in rev-vdW-DF2, 0.49 (43%) in r²SCAN+rVV10, 0.33 (29%) in optB88-vdW and 0.29 (25%) in RPBE. In rev-vdW-DF2, all of them were too strong. RPBE's error is mostly that of NH₃ and two alkanes, which it binds too weakly or not at all. In rev-vdW-DF2, 7 differences between them of over 0.2 eV (0.61 on average) were 25% off, and 100% had the right sign. So rev-vdW-DF2 missed our pass mark (0.2 eV and 25%, with differences under 50% off and 85% right in sign). Trends between faces are barely tested. No measured case had a halogen, a precursor or a large ligand, or was on Mo or a compound.", "That check is of clean faces. Among spectators only two values were checked, water's binding among O on Ru and CO's barrier to burning among O on Rh (with 0.44 of a layer, against the measured 0.5), and the mean absolute error was 0.18 eV (20% of the mean size) in rev-vdW-DF2, 0.33 (37%) in r²SCAN+rVV10, 0.18 (21%) in optB88-vdW and 0.27 (30%) in RPBE. These are too few for a pass.", "A lower arrangement may exist. A fragment that is no step's reactant has seldom had such a start.", "Of 161 random states and tops on covered faces, a search twice as long from another seed found one lower by over 0.1 eV for 29 (18%), by 1.12 eV at most, and only a higher one for 25. It found one for 1 of the 2 that had none.", "In 14 random cases with no spin in the narrower cells, VASP's r²SCAN+rVV10 gave the saddles' heights over their two ends within 0.008 eV of this program's on average (1.0% of their mean size), and 0.04 eV at worst."], "search": "The learned potential PET-MAD relaxed 56 starts, and then 32 changes to the lowest. The starts brought the free molecule down onto the layer or into a hole in it, or took its poses from the clean face, so a lower form may lie behind a barrier. Some were set aside, as it broke up (4 starts). Another learned potential relaxed the lowest again. DFT relaxed 4 of the proposed structures.", "reaction": "SiH2Cl2(g) → SiH2Cl2*", "its_energy_eV": {"covered": {"rev-vdW-DF2": -0.37, "r²SCAN+rVV10": -0.39, "optB88-vdW": -0.49, "RPBE": 0.23, "range": "0.72 eV, 195% of their mean size (0.12 eV without RPBE)", "signs": "differ, but only by RPBE's"}, "clean": {"rev-vdW-DF2": -0.44, "r²SCAN+rVV10": -0.51, "optB88-vdW": -0.49, "RPBE": 0.24}}, "rise_from_the_clean_face_eV": {"rev-vdW-DF2": 0.07, "r²SCAN+rVV10": 0.12, "optB88-vdW": 0.0, "RPBE": -0.01, "range": "0.13 eV, of values near zero (0.12 eV without RPBE)", "signs": "too near zero to tell"}, "in_rev-vdW-DF2": {"bonded": "it lies clear of the slab", "bonded_on_the_clean_face": "no bond to the slab", "bonds_to_the_slab_Å": "none, and the nearest contact is 3.20 Å", "own_bonds_Å": {"Cl1–Si2": 2.06, "Si2–H3": 1.49, "Si2–H4": 1.48, "Si2–Cl5": 2.06}, "bader_charge_e": -0.02, "bader_charges_e": {"Cl1": -0.74, "Si2": 2.73, "H3": -0.63, "H4": -0.63, "Cl5": -0.74}, "work_function_eV": {"the_layer_alone": 4.29, "with_it": 4.49}, "wavenumbers_cm-1": "19 36 39 46 47 83 177 491 548 589 702 841 918 2147 2207", "to_the_nearest_spectators_Å": ["Si2–H(l) 2.90", "Cl5–H(l) 3.00", "Si2–H(l) 3.12"], "structure_Å": "Cl1 0.00 0.00 4.44; Si2 -1.46 -1.21 3.62; H3 -1.29 -1.23 2.14; H4 -2.77 -0.70 4.08; Cl5 -1.23 -3.14 4.32; H(l) -1.95 1.43 2.54; H(l) 0.42 -4.45 2.20; H(l) 1.17 -1.19 1.94"}, "doubts": ["Some of these results are doubtful; see the notes after them."], "notes_on_the_results": {"doubts": ["In rev-vdW-DF2 1 of 5 starts of SiH2Cl2* on the clean face didn't stay as they were. The lowest of those became SiHCl* + Cl* + H*, 1.90 eV below the given state, which may be short-lived."]}, "run_times": ["a search for a fragment's layers with the learned potential PET-MAD (208 atoms): 10,047 s on 16 vCPUs (AMD EPYC).", "anneals by molecular dynamics, and relaxations with a learned potential, and not DFT (128 atoms): 137 s on one shared H100.", "relaxations with a learned potential, and not DFT, 2 runs (128 to 133 atoms): 2 s each on one shared H100.", "rev-vdW-DF2 relaxation of a slab in our DFT code, 8 runs (128 to 133 atoms): 119 to 374 s each on 16 vCPUs (AMD EPYC, Intel Xeon).", "rev-vdW-DF2 single point on a slab in our DFT code, with a search for lower electronic states, 3 runs (128 to 133 atoms): 147 to 1,129 s each on 16 vCPUs (AMD EPYC, Intel Xeon).", "a search for a fragment's poses with the learned potential PET-MAD (101 atoms): 698 s on 16 vCPUs (AMD EPYC).", "a search for a fragment's poses among spectators with the learned potential PET-MAD (133 atoms): 652 s on 16 vCPUs (AMD EPYC).", "r²SCAN+rVV10 single point on a slab in our DFT code, with a search for lower electronic states, 2 runs (128 to 133 atoms): 148 to 257 s each on 16 vCPUs (AMD EPYC).", "optB88-vdW single point on a slab in our DFT code, with a search for lower electronic states, 2 runs (128 to 133 atoms): 58 to 68 s each on 16 vCPUs (AMD EPYC, Intel Xeon).", "RPBE single point on a slab in our DFT code, with a search for lower electronic states, 2 runs (128 to 133 atoms): 30 to 38 s each on 16 vCPUs (AMD EPYC).", "rev-vdW-DF2 force constants of an adsorbate by finite differences in our DFT code (133 atoms): 555 s on 16 vCPUs (AMD EPYC)."]}